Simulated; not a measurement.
{"formula": "Rb2Pb3I8", "space_group": "C2/m", "property": "electric field gradients and quadrupole couplings", "method": {"name": "r²SCAN+rVV10", "program": "dft", "known_error": "In our tests on 74 crystals, 83 quadrupole couplings of various elements lay typically 10% from the measured ones, and within 25% four times in five, though small ones can be far off."}, "notes": ["The gradients are for atoms at rest. Vzz is the tensor's principal value of largest size. A coupling is the size of eQVzz/h, for the isotope's tabulated quadrupole moment Q (Stone, IAEA, INDC(NDS)-0833, 2021). A site's number counts its element's sites in the structure's order.", "Spin–orbit coupling is left out, which can move the gradients at and beside Pb and I. In our tests it moved some heavy elements' by next to nothing, and Bi's in Bi₂Se₃ by over half.", "We haven't compared a gradient at Pb1 and Pb2 with measurement, so the known error doesn't cover it.", "The remaining notes are on the crystal's structure and ground state.", "Without spin–orbit coupling, the gap in r²SCAN+rVV10 of a halide of Tl or Pb is typically about 10% too narrow.", "With spin–orbit coupling a gap in r²SCAN+rVV10 is usually too narrow, so it needn't be nearer the real one than the gap without."], "structure": {"cell": {"a": 17.655, "b": 9.214, "c": 8.102, "beta": 107.27}, "sites": [["Rb", "4i", 0.2566, 0, 0.83], ["Pb", "2a", 0, 0, 0], ["Pb", "4h", 0, 0.2577, 0.5], ["I", "4i", 0.112, 0, 0.398], ["I", "4i", 0.3834, 0, 0.554], ["I", "8j", 0.107, 0.2461, 0.8988]], "relaxed_in": "r²SCAN+rVV10", "starting_structure": "a calculated one from the Alexandria database"}, "values": {"sites": {"Rb": {"Vzz_1e21_V_per_m2": -2.23, "asymmetry": 0.03, "isotope": "87Rb", "quadrupole_coupling_size_MHz": 7.2, "highest_NQR_line_MHz": 3.6}, "Pb1": {"Vzz_1e21_V_per_m2": 8.09, "asymmetry": 0.04}, "Pb2": {"Vzz_1e21_V_per_m2": 1.91, "asymmetry": 0.18}, "I1": {"Vzz_1e21_V_per_m2": 5.18, "asymmetry": 0.03, "Vzz_axis": "towards a neighbouring Pb", "isotope": "127I", "quadrupole_coupling_size_MHz": 86.2, "highest_NQR_line_MHz": 25.9}, "I2": {"Vzz_1e21_V_per_m2": -26.6, "asymmetry": 0.09, "Vzz_axis": "at 90° to its shortest bond (to Pb)", "isotope": "127I", "quadrupole_coupling_size_MHz": 442, "highest_NQR_line_MHz": 132}, "I3": {"Vzz_1e21_V_per_m2": -19.0, "asymmetry": 0.08, "Vzz_axis": "at 89° to its shortest bond (to Pb)", "isotope": "127I", "quadrupole_coupling_size_MHz": 317, "highest_NQR_line_MHz": 94.9}}}, "ground_state": {"method": "r²SCAN+rVV10", "program": "dft", "energy_above_hull_meV_per_atom": 42, "magnetic_order": "none"}, "notes_on_the_results": {"notes": ["By Löwdin's projections, I1's p orbital along the axis of Vzz holds 1.76 electrons, and the two across it 1.80 each on average; I2's p orbital along the axis of Vzz holds 1.94 electrons, and the two across it 1.72 each on average; I3's p orbital along the axis of Vzz holds 1.93 electrons, and the two across it 1.76 each on average. These counts move charge from anions to cations, so they compare only between sites with like neighbours, and to about 0.03 electron. In our tests such counts followed large changes of a gradient, but not always those of about 10%."]}, "run_times": {"this_property": ["r²SCAN+rVV10 single point with electric field gradients (13 atoms, 72 k-points): 18 s on 16 vCPUs (Intel Xeon).", "r²SCAN+rVV10 single point (13 atoms, 72 k-points): 29 s on 16 vCPUs (Intel Xeon).", "Together these used 13 vCPU-minutes."]}}